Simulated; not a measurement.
{"formula": "Sr3Au4Si2", "space_group": "C2/m", "property": "relaxed structure and formation energy", "method": {"name": "r²SCAN", "program": "our DFT code", "known_error": "On alloys and other crystals with few anions or none in our tests, it missed measured formation enthalpies by 0.05 eV per atom and volumes by 1.5% on average. Its competing phases and elements may have used any of our builds. Put on one zero, their energies agreed within 0.13 meV per atom in nine of ten, but about one magnetic run in fifty ended in another state."}, "notes": ["A learned potential took the relaxation's first steps, and DFT finished it. No distortion of lower symmetry was looked for, except any that an order of spins or orbitals brings, so the crystal may be unstable against one.", "The values with spin–orbit coupling rest on a further run, with no atom moved. All the others leave it out. In our tests on six compounds, our DFT code and VASP differed by 0.01 eV per atom on average in the coupling's effect on the formation energy.", "The hull is built from a list of measured and predicted phases of these elements, in the same method. Most of those were relaxed by a learned potential and then loosely by DFT, which in a few left the potential's cell as it was.", "In our tests the cohesive energies of 22 transition metals missed by 0.4 eV per atom on average, and a compound carries its elements' errors in proportion.", "The states at the Fermi level are averaged over about 0.1 eV.", "A label such as Sr1 counts that element's sites, in the structure's order.", "The formation energy is relative to fcc Sr (ferromagnetic in r²SCAN, unlike the real metal; the moments lower that metal by about 8 meV per Sr atom), fcc Au and diamond Si.", "Our list of phases has no other structure of this formula, so none was compared."], "structure": {"cell": {"a": 11.673, "b": 4.426, "c": 8.869, "beta": 101.07}, "sites": [["Sr", "2a", 0, 0, 0], ["Sr", "4i", 0.3327, 0, 0.3338], ["Au", "4i", 0.0592, 0, 0.3762], ["Au", "4i", 0.288, 0, 0.9249], ["Si", "4i", 0.3972, 0, 0.7146]], "relaxed_in": "r²SCAN", "before_relaxation": {"source": "a calculated one from the Alexandria database", "space_group": "C2/m", "cell": {"a": 11.715, "b": 4.484, "c": 8.917, "beta": 101.73}, "sites": [["Sr", "2a", 0, 0, 0], ["Sr", "4i", 0.3336, 0, 0.3345], ["Au", "4i", 0.0602, 0, 0.3757], ["Au", "4i", 0.2892, 0, 0.9249], ["Si", "4i", 0.398, 0, 0.7139]]}}, "values": {"formation_energy_eV_per_atom": -0.731, "energy_above_hull_meV_per_atom": 17, "cohesive_energy_eV_per_atom": 3.89, "band_gap_eV": 0.0, "states_at_fermi_level_per_eV_per_atom": 0.42, "unenhanced_sommerfeld_coefficient_mJ_per_K2_per_mol_of_atoms": 0.99, "density_g_per_cm3": 8.17, "volume_Å3_per_atom": 24.98, "magnetic_order": "none", "formation_energy_with_spin_orbit_eV_per_atom": -0.747, "band_gap_with_spin_orbit_eV": 0.0, "states_at_fermi_level_with_spin_orbit_per_eV_per_atom": 0.43, "dimensions_of_bonding": 3, "is_polar": false, "nearest_neighbours_Å": {"Au–Si": 2.44, "Sr–Si": 3.26, "Sr–Au": 3.27}, "neighbours": {"Sr1": "8 Au (2 at 3.27, 4 at 3.29 and 2 at 3.55 Å) and 4 Si at 3.40 Å", "Sr2": "4 Si (1 at 3.26, 1 at 3.32 and 2 at 3.44 Å) and 8 Au at 3.29 to 3.56 Å", "Au1": "2 Si at 2.44 Å (130° apart), 1 Au at 2.81 Å and 6 Sr at 3.27 to 3.44 Å", "Au2": "1 Si at 2.45 Å, 2 Au at 2.81 Å and 6 Sr at 3.29 to 3.56 Å", "Si": "3 Au (2 at 2.44 and 1 at 2.45 Å) and 6 Sr at 3.26 to 3.44 Å"}, "lowest_mixture_of_other_formulas": [{"formula": "SrAu2", "space_group": "Imma", "share_of_atoms": 0.556, "formation_energy_eV_per_atom": -0.793, "structure_is_from": "the Materials Project"}, {"formula": "Sr2AuSi3", "space_group": "Fmmm", "share_of_atoms": 0.444, "formation_energy_eV_per_atom": -0.692, "structure_is_from": "OQMD"}], "energy_above_that_mixture_meV_per_atom": 17}, "notes_on_the_results": {"notes": ["The relaxed crystal is itself among the listed phases, one from Alexandria.", "No lower state came from starting with parallel or opposed spins."]}, "run_times": {"relaxation_and_ground_state": ["The learned potential PET-MAD, first guess at the structure, which DFT may not use (9 atoms): 14 s on 4 vCPUs (Intel Xeon).", "Our DFT code, r²SCAN single point, 4 runs (9 atoms): from 7 s (160 k-points, light settings) to 14 s (50 k-points, spin-polarised) on 4 vCPUs (AMD EPYC), summing to 41 s.", "Our DFT code, r²SCAN single point, 9 runs: from 6 s (9 atoms, 162 k-points, spin-polarised, light settings) to 25 s (18 atoms, 96 k-points, spin-polarised, light settings) on 16 vCPUs (AMD EPYC), summing to 2.1 min.", "Our DFT code, r²SCAN relaxation, 2 runs (9 atoms): 14 s (200 k-points, 5 steps) and 17 s (450 k-points, 4 steps) on 16 vCPUs (AMD EPYC).", "Our DFT code, r²SCAN single point with band energies (9 atoms, 200 k-points, bands at 315 k-points): 15 s on 16 vCPUs (AMD EPYC).", "Our DFT code, r²SCAN single point with density of states (9 atoms, 108 k-points, 864-point k-mesh for the density of states): 12 s on 16 vCPUs (AMD EPYC).", "Our DFT code, r²SCAN+SOC single point with density of states (9 atoms, 108 k-points, 864-point k-mesh for the density of states): 33 s on 16 vCPUs (AMD EPYC).", "Together these used 62 vCPU-minutes."]}}